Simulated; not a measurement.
{"formula": "V2O3(SeO3)2", "space_group": "P2_1/c", "property": "elastic stiffness", "method": {"name": "r²SCAN, from the stresses under strains of about 1% with the atoms relaxed, at 0 K", "program": "dft", "known_error": "In our tests of r²SCAN on semiconductors and insulators without moments, the bulk modulus was typically 6% from the measured one (167 crystals), and the shear modulus 4%, mostly too high (57)."}, "notes": ["The constants are the independent ones, in Voigt's notation, with x along a and y in the plane of a and b.", "The first three moduli are a polycrystal's, as Hill's means of Reuss's and Voigt's bounds, and they give the sound speeds and the Debye temperature. The hydrostatic bulk modulus is a single crystal's, in the limit of zero pressure. The minimum conductivity is Cahill's estimate of what vibrations alone would carry in the same solid fully disordered, at high temperature, and isn't the crystal's.", "An elastically stable crystal can still have unstable vibrations.", "The remaining notes are on the crystal's structure and ground state.", "In our tests on thirteen oxides of pentavalent V, the gap in r²SCAN was from 13% narrower than the measured one to 30% wider, and more often wider."], "caution": "Some of these results are doubtful; see the notes after them.", "structure": {"cell": {"a": 8.058, "b": 10.355, "c": 10.423, "beta": 126.72}, "sites": [["V", "4e", 0.0188, 0.1032, 0.2934], ["V", "4e", 0.3721, 0.0312, 0.7167], ["Se", "4e", 0.2445, 0.3366, 0.6329], ["Se", "4e", 0.3166, 0.6559, 0.8764], ["O", "4e", 0.0865, 0.7265, 0.7269], ["O", "4e", 0.1046, 0.5491, 0.3817], ["O", "4e", 0.1381, 0.5444, 0.149], ["O", "4e", 0.223, 0.5298, 0.926], ["O", "4e", 0.2358, 0.186, 0.2903], ["O", "4e", 0.2435, 0.1777, 0.577], ["O", "4e", 0.3682, 0.5747, 0.7641], ["O", "4e", 0.4479, 0.0886, 0.8823], ["O", "4e", 0.4955, 0.6388, 0.2666]], "relaxed_in": "r²SCAN", "starting_structure": "a measured one from the Crystallography Open Database"}, "values": {"bulk_modulus_GPa": 45.2, "shear_modulus_GPa": 27.8, "young_modulus_GPa": 69.2, "poisson_ratio": 0.24, "elastically_stable": true, "elastic_constants_GPa": {"C11": 109, "C12": 52.9, "C13": 19.9, "C22": 122, "C23": 26.0, "C33": 43.5, "C44": 31.9, "C55": 18.6, "C66": 40.0, "C15": -1.3, "C25": 2.8, "C35": 2.2, "C46": 4.6}, "density_g_per_cm3": 3.85, "hydrostatic_bulk_modulus_GPa": 37.8, "bulk_modulus_bounds_GPa": [37.8, 52.5], "shear_modulus_bounds_GPa": [25.7, 29.8], "universal_anisotropy_index": 1.2, "bulk_over_shear_modulus": 1.63, "young_moduli_along_x_y_z_GPa": [83.7, 89.6, 36.9], "linear_compressibilities_along_x_y_z_per_TPa": [4.53, 2.06, 19.8], "longitudinal_sound_speed_km_per_s": 4.62, "transverse_sound_speed_km_per_s": 2.69, "mean_sound_speed_km_per_s": 2.98, "debye_temperature_K": 374, "minimum_lattice_thermal_conductivity_W_per_m_K": 0.99}, "ground_state": {"method": "r²SCAN", "program": "dft", "energy_above_hull_meV_per_atom": 0, "magnetic_order": "none"}, "notes_on_the_results": {"notes": ["The crystal is so anisotropic that its polycrystal's bulk modulus, and what follows from that, is only a rough guide."]}, "run_times": {"this_property": ["r²SCAN relaxation in a fixed cell for the elastic constants, 6 runs (52 atoms, 36 k-points): from 85 s (8 steps) to 2.6 min (7 steps) on 16 vCPUs (AMD EPYC), summing to 12 min.", "r²SCAN relaxation in a fixed cell for the elastic constants, 2 runs (52 atoms, 36 k-points, 8 steps): 3.6 to 7.4 min each on 4 vCPUs (Intel Xeon).", "r²SCAN relaxation in a fixed cell for the elastic constants (52 atoms, 36 k-points, 4 steps): 4 s on one H100 GPU.", "Together these used 3.8 vCPU-hours and 4 s of an H100."]}}